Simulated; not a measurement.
{"formula": "Pd2PtAgB", "space_group": "P4/mmm", "property": "orbital make-up of the electronic states", "method": {"name": "r²SCAN, with Löwdin's projections of the states", "program": "our DFT code", "known_error": "In our tests on 61 crystals, our DFT code and VASP agreed within 0.05 eV on a centre and 1 point on a share nine times in ten, but another choice of orbitals often changes a share by 10 to 60% of itself, and typically moves a centre by 0.1 eV, or by 0.3 for an early metal's d and 0.7 for a metal's p."}, "notes": ["Our DFT code projects the states on free atoms' orbitals, made orthogonal by Löwdin's method, and our own script averages over energy, so counts and shares are approximate.", "A shell's centre is the mean energy of the middle 80% of its filled states, over all its element's atoms, and its marks are the means around their 10% and 90% points. Its count includes its share of the bonds, so a formally empty shell has one too.", "Energies are from the Fermi level, and states are counted down to −12 eV, or −17 for B 2p. A shell may have gaps between its marks, so its centre is a mean and needn't be a level. Weight in a distant band can pull a mark far out, and the centre too.", "Densities of states are of both spins, and are converged to about 5%, except beside narrow peaks and in dips. Those at the Fermi level are averaged over about 0.1 eV, so beside a steep edge they take in its tail.", "The rest of the states lies in shells that aren't named, such as most elements' outer s, or in no orbital, as between the atoms. Most metals' empty p shells aren't projected on, so their neighbours' counts and shares take in part of that weight.", "These states are calculated without spin–orbit coupling, which would split Pt 5d."], "structure": {"cell": {"a": 4.192, "c": 4.119}, "sites": [["Pd", "2e", 0, 0.5, 0.5], ["Pt", "1a", 0, 0, 0], ["Ag", "1c", 0.5, 0.5, 0], ["B", "1b", 0, 0, 0.5]], "relaxed_in": "r²SCAN", "starting_structure": "a calculated one from the Alexandria database"}, "values": {"filled_shells": {"Pd 4d": {"electrons_per_atom": 9.3, "centre_eV": -3.02, "lower_mark_eV": -5.5, "upper_mark_eV": -1.3}, "Pt 5d": {"electrons_per_atom": 9.0, "centre_eV": -3.31, "lower_mark_eV": -6.0, "upper_mark_eV": -1.2}, "Ag 4d": {"electrons_per_atom": 9.9, "centre_eV": -3.79, "lower_mark_eV": -4.9, "upper_mark_eV": -1.9}, "B 2p": {"electrons_per_atom": 2.4, "centre_eV": -5.07, "lower_mark_eV": -7.2, "upper_mark_eV": -1.4}}, "states_at_the_fermi_level_per_eV_per_atom": 0.1, "mean_states_per_eV_per_atom_in_ranges_from_the_fermi_level": {"−1.5 to 0 eV": 0.78, "−0.3 to 0 eV": 0.11, "0 to 0.3 eV": 0.11, "0 to 1.5 eV": 0.31}, "shares_at_the_fermi_level_percent": {"Pd 4d": 34, "B 2p": 18, "Pt 5d": 15, "Ag 4d": 2, "the rest": 31}, "states_at_the_fermi_level_per_eV_per_atom_of_its_element": {"Pd 4d": 0.085, "Pt 5d": 0.076, "Ag 4d": 0.011, "B 2p": 0.089}}, "ground_state": {"method": "r²SCAN", "program": "our DFT code", "energy_above_hull_meV_per_atom": 50, "magnetic_order": "none"}, "notes_on_the_results": {"notes": ["Within 1.5 eV of the Fermi level the density of states, per eV and atom and averaged over about 0.1 eV, is highest (2.03) at the lower end of that range. Within 1.5 eV of the Fermi level it is lowest (0.080) at +0.10 eV."]}, "run_times": {"this_property": ["Our DFT code, r²SCAN single point with density of states (5 atoms, 9×9×9 k-mesh, 16×16×16 k-mesh for the density of states): 29 s on 4 vCPUs (AMD EPYC)."]}}